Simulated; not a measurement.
{"material": "amorphous SiO₂/largely crystalline HfO₂ with an oxide layer of 75% Sc and 25% In", "family": "dipole layers between amorphous silica and largely crystalline hafnia", "design": {"dopant": "Sc", "codopant": "In", "share": 25}, "added_cations_1e14_per_cm2": {"In": 1.81, "Sc": 5.44}, "method": "Learned potentials made this structure. NEP89 quenched the two films, and PET-MAD relaxed them, and then, with every mass set to 25 u, melted the middle of the stack at 5000 K, held it at 3200 K for 4.5 ps, cooled it to 1400 K in 9 ps and then to 100 K, and relaxed it. r²SCAN at 500 eV (PAW, Γ point, dipole correction) then relaxed it for up to 12 steps, towards 0.12 eV/Å. Atoms tagged 0 stayed where the potentials put them, and those tagged 2 moved as one body. The undoped stacks' and crystalline oxides' values were calculated beforehand in the DFT code, with the same PAW files. A threshold shift is the vacuum step of a blank, which is the same stack with a layer of HfO₂, less this stack's.", "check_against_measurements": "This method missed its check: for six elements, differences between mean shifts were 0.32 V off, where 0.25 was allowed and predicting no change gives 0.44. That supports a large change's direction, and not its size. The other quantities are unchecked. No measured shift was compared for In. Measured with Sc alone, in other stacks: −0.05 V for a whole film of its oxide, with fixed charge taken out (Adachi et al., ECS Transactions 11(4), 157, 2007).", "limits": "There is no silicon channel, gate metal or fixed charge, and the layer was put at the interface by hand. The potentials have no explicit long-range electrostatics. PET-MAD's energies favour large dipoles more than r²SCAN's do, so it probably exaggerates differences between layers. The slab's free faces can set its gap. The melt's height is fixed by an assumed volume for each oxide, which the added thickness mostly repeats.", "note": "This is one small glass. Its step scatters from glass to glass by 0.6 to 1.2 V, depending on the layer, so only the mean of many is a prediction. A state's shares are as the DFT code divides it among the atoms, and another division would give other shares.", "zero_of_the_shifts": "The blank only adds HfO₂ to HfO₂, which should shift nothing, yet its vacuum step lies 0.26 ± 0.05 V from that of the stack with no layer, for an unknown cause. So the zero of these shifts is unsure by about that much, and those from the blank were mostly more negative than the measured ones. This layer's mean shift is negative from the blank and positive from the stack with no layer, so the calculation doesn't show which way it moves a threshold.", "threshold_shift_of_all_cells_V": {"mean": -0.006, "standard_error": 0.071, "cells": 124, "mean_from_the_stack_with_no_layer": 0.261}, "r2SCAN": {"vacuum_step_hafnia_less_silica_eV": 0.261, "slab_gap_eV": 2.714, "highest_filled_state_shares": {"O": 0.96, "Si": 0.0, "Hf": 0.04, "In": 0.0, "Sc": 0.0}, "lowest_empty_state_shares": {"O": 0.5, "Si": 0.02, "Hf": 0.09, "In": 0.32, "Sc": 0.07}, "threshold_shift_V": -1.259, "largest_force_left_eV_per_angstrom": 0.652, "dopants": {"In": {"effective_coordination_number": 4.81, "oxygen_bond_angstrom": 2.127, "share_of_its_oxygens_on_Si": 0.5, "share_of_its_oxygens_on_Hf": 0.5}, "Sc": {"effective_coordination_number": 4.51, "oxygen_bond_angstrom": 2.053, "share_of_its_oxygens_on_Si": 0.38, "share_of_its_oxygens_on_Hf": 0.57}}, "Si_O_Si_bridges": 41, "oxygens_on_one_Si": 14, "O_O_bonds": 0}, "structure_from_the_learned_potentials": {"cell_angstrom": [10.5, 10.5, 29.0], "elements": "O O Si Si Si Si O Si O O O Si O O O O O O O O Si Si Si Si O O O O O O O Si O O O O O O Si O Si O O O Si Si Si Si O O Si Si Si O O O Si O O O O O O Si Si Si O O O O O O Hf O O O Hf O Hf O O Hf Hf O Hf O O O O Hf O Hf Hf O O O O O O O O O O O O O O O O Hf O O Hf Hf O Hf O O O O Hf Hf Hf O Hf Hf Hf Hf O O O O O O Hf O O O O Hf Hf O O Hf O In O O O O Sc O O O Sc O O Sc Sc O Sc O In Sc", "tags": "01000011111001110101001001000010001001101101101111101111101100010011000011211122222122212221112211222121211111121222211212121221121122211211212111111111111111111111", "positions_angstrom": [[1.488, 1.186, 7.048], [3.754, 1.174, 10.442], [5.208, 3.607, 6.392], [2.001, 6.512, 8.613], [0.108, 1.765, 7.742], [2.524, 10.424, 6.822], [9.164, 4.413, 9.253], [6.309, 6.716, 16.342], [3.162, 2.983, 12.29], [3.02, 0.563, 13.222], [8.64, 2.46, 10.922], [10.142, 4.735, 8.042], [2.964, 9.984, 8.341], [8.911, 10.174, 11.041], [4.456, 9.232, 10.034], [10.35, 9.741, 13.436], [0.076, 7.246, 5.248], [2.329, 1.777, 15.974], [6.92, 10.474, 6.26], [5.368, 1.32, 12.543], [5.449, 0.636, 6.594], [6.545, 5.991, 6.534], [4.889, 5.437, 11.632], [3.738, 6.014, 6.257], [5.057, 3.62, 8.008], [6.751, 3.845, 9.904], [7.717, 6.801, 5.778], [5.443, 2.107, 5.915], [2.614, 6.814, 5.424], [1.752, 9.341, 5.89], [2.225, 7.083, 10.098], [5.653, 4.68, 9.072], [9.348, 0.839, 7.233], [1.266, 7.563, 7.617], [4.78, 8.851, 12.693], [9.539, 5.99, 7.222], [3.376, 6.123, 7.842], [2.078, 7.876, 12.677], [8.967, 6.718, 11.618], [9.103, 8.836, 6.363], [2.983, 4.092, 13.496], [0.251, 1.841, 9.354], [10.342, 3.314, 7.262], [0.361, 1.092, 11.811], [8.223, 4.029, 10.472], [9.23, 7.217, 6.178], [3.796, 1.502, 12.07], [5.304, 8.556, 11.211], [4.474, 4.992, 10.129], [8.576, 7.575, 10.255], [10.354, 2.306, 10.849], [4.172, 0.146, 9.219], [1.302, 7.618, 11.32], [8.382, 5.194, 11.585], [0.081, 6.589, 11.583], [6.83, 8.091, 15.658], [10.362, 10.05, 11.847], [7.96, 9.428, 8.458], [0.256, 3.606, 11.645], [6.72, 9.3, 10.92], [6.523, 4.466, 5.966], [3.907, 4.44, 5.829], [3.986, 0.092, 6.074], [8.073, 9.095, 10.059], [1.427, 7.761, 6.0], [8.323, 10.082, 7.031], [5.913, 4.445, 12.305], [5.443, 6.938, 11.31], [5.176, 6.732, 6.067], [1.083, 5.178, 8.653], [6.45, 5.825, 8.184], [5.37, 0.556, 8.214], [7.582, 9.944, 19.379], [2.497, 5.489, 19.729], [7.595, 4.285, 21.929], [8.979, 2.608, 16.754], [4.28, 2.42, 16.566], [9.033, 10.058, 15.953], [7.596, 8.066, 23.308], [0.601, 6.819, 21.727], [4.096, 4.29, 21.939], [5.846, 5.401, 22.213], [4.094, 8.068, 23.314], [4.2, 4.046, 17.81], [5.846, 0.157, 22.221], [0.596, 4.29, 21.939], [9.345, 1.52, 23.701], [5.849, 0.161, 20.152], [2.345, 1.524, 23.708], [4.095, 2.82, 23.332], [5.846, 1.522, 23.699], [0.721, 5.402, 18.832], [7.662, 6.716, 19.504], [0.673, 3.091, 18.889], [2.346, 9.217, 23.745], [2.346, 3.969, 23.752], [6.515, 8.237, 19.381], [0.594, 4.611, 16.948], [9.342, 3.965, 23.75], [0.598, 9.544, 21.929], [4.088, 1.571, 21.746], [4.04, 1.236, 18.09], [2.344, 6.774, 23.692], [2.524, 6.657, 15.312], [7.594, 1.567, 21.743], [5.361, 0.985, 15.597], [1.488, 9.456, 16.027], [5.99, 5.506, 19.926], [6.436, 3.086, 16.164], [4.038, 10.365, 19.402], [9.816, 7.606, 15.666], [4.084, 6.82, 21.728], [1.494, 0.416, 14.611], [0.598, 8.067, 23.313], [5.848, 9.213, 23.74], [2.346, 0.163, 22.226], [7.596, 9.54, 21.922], [8.972, 8.403, 18.654], [7.397, 6.09, 17.486], [4.094, 9.544, 21.929], [10.204, 8.973, 17.169], [0.596, 2.82, 23.333], [2.918, 8.11, 16.707], [9.347, 6.77, 23.68], [0.527, 1.262, 19.681], [9.346, 5.4, 22.212], [2.345, 5.407, 22.217], [4.34, 5.619, 18.846], [6.435, 5.593, 15.178], [5.849, 3.966, 23.751], [7.252, 10.286, 13.874], [1.091, 7.17, 17.663], [5.844, 6.773, 23.679], [0.597, 1.572, 21.746], [7.596, 2.818, 23.329], [2.201, 0.274, 20.098], [0.318, 0.612, 17.771], [9.344, 9.21, 23.738], [9.471, 5.631, 19.782], [0.456, 2.487, 16.838], [9.347, 0.157, 22.222], [3.569, 8.711, 18.466], [7.594, 6.813, 21.725], [8.449, 8.678, 14.554], [4.842, 6.771, 17.129], [6.125, 3.742, 14.166], [7.923, 2.583, 13.641], [0.696, 9.071, 10.886], [7.213, 0.391, 17.779], [1.491, 4.396, 14.02], [3.552, 7.445, 13.753], [9.333, 0.305, 20.102], [4.027, 3.647, 14.67], [9.447, 4.885, 14.801], [10.075, 3.472, 13.583], [3.623, 5.503, 12.736], [8.459, 7.53, 12.899], [5.139, 10.208, 14.176], [7.498, 1.166, 16.083], [0.162, 1.88, 14.729], [7.404, 1.16, 12.423], [3.971, 8.869, 15.175], [8.072, 4.429, 16.327], [0.617, 5.962, 15.456]]}, "structure_after_r2SCAN": {"cell_angstrom": [10.5, 10.5, 29.0], "elements": "O O Si Si Si Si O Si O O O Si O O O O O O O O Si Si Si Si O O O O O O O Si O O O O O O Si O Si O O O Si Si Si Si O O Si Si Si O O O Si O O O O O O Si Si Si O O O O O O Hf O O O Hf O Hf O O Hf Hf O Hf O O O O Hf O Hf Hf O O O O O O O O O O O O O O O O Hf O O Hf Hf O Hf O O O O Hf Hf Hf O Hf Hf Hf Hf O O O O O O Hf O O O O Hf Hf O O Hf O In O O O O Sc O O O Sc O O Sc Sc O Sc O In Sc", "tags": "01000011111001110101001001000010001001101101101111101111101100010011000011211122222122212221112211222121211111121222211212121221121122211211212111111111111111111111", "positions_angstrom": [[1.488, 1.186, 7.048], [3.789, 1.264, 10.363], [5.208, 3.607, 6.392], [2.001, 6.512, 8.613], [0.108, 1.765, 7.742], [2.524, 10.424, 6.822], [9.14, 4.443, 9.212], [6.616, 7.056, 16.099], [3.441, 3.138, 12.28], [3.191, 0.713, 13.069], [8.744, 2.548, 10.887], [10.142, 4.735, 8.042], [2.964, 9.984, 8.341], [9.106, 10.209, 10.837], [4.499, 9.3, 10.102], [10.461, 9.637, 13.216], [0.076, 7.246, 5.248], [2.859, 2.114, 15.907], [6.92, 10.474, 6.26], [5.596, 1.456, 12.295], [5.449, 0.636, 6.594], [6.545, 5.991, 6.534], [5.039, 5.568, 11.625], [3.738, 6.014, 6.257], [5.057, 3.62, 8.008], [6.775, 3.842, 9.885], [7.717, 6.801, 5.778], [5.443, 2.107, 5.915], [2.614, 6.814, 5.424], [1.752, 9.341, 5.89], [2.29, 7.071, 10.08], [5.653, 4.68, 9.072], [9.348, 0.839, 7.233], [1.266, 7.563, 7.617], [5.052, 9.029, 12.754], [9.539, 5.99, 7.222], [3.376, 6.123, 7.842], [2.263, 7.915, 12.645], [9.064, 6.774, 11.6], [9.103, 8.836, 6.363], [3.308, 4.212, 13.515], [0.3, 1.857, 9.336], [10.342, 3.314, 7.262], [0.414, 1.173, 11.786], [8.241, 4.085, 10.455], [9.23, 7.217, 6.178], [4.006, 1.63, 11.975], [5.442, 8.691, 11.242], [4.544, 5.082, 10.157], [8.68, 7.591, 10.212], [10.453, 2.384, 10.816], [4.172, 0.146, 9.219], [1.443, 7.703, 11.305], [8.521, 5.24, 11.542], [0.184, 6.731, 11.631], [6.937, 8.505, 15.397], [10.518, 10.111, 11.698], [7.96, 9.428, 8.458], [0.418, 3.688, 11.56], [6.85, 9.39, 10.883], [6.523, 4.466, 5.966], [3.907, 4.44, 5.829], [3.986, 0.092, 6.074], [8.18, 9.114, 10.026], [1.427, 7.761, 6.0], [8.323, 10.082, 7.031], [6.119, 4.601, 12.245], [5.539, 7.075, 11.293], [5.176, 6.732, 6.067], [1.083, 5.178, 8.653], [6.45, 5.825, 8.184], [5.37, 0.556, 8.214], [8.035, 10.6, 19.148], [2.907, 5.899, 19.517], [8.116, 4.912, 21.591], [9.472, 3.058, 16.409], [4.867, 2.59, 16.535], [9.361, 10.305, 15.747], [8.117, 8.693, 22.97], [1.121, 7.447, 21.388], [4.616, 4.918, 21.6], [6.367, 6.029, 21.874], [4.615, 8.696, 22.976], [4.664, 4.192, 17.794], [6.367, 0.785, 21.882], [1.117, 4.917, 21.6], [9.866, 2.147, 23.362], [6.307, 0.794, 19.845], [2.866, 2.152, 23.37], [4.616, 3.448, 22.994], [6.367, 2.149, 23.36], [1.083, 5.834, 18.69], [8.033, 7.373, 19.236], [1.229, 3.492, 18.627], [2.867, 9.844, 23.407], [2.866, 4.597, 23.413], [6.784, 8.908, 19.096], [0.804, 5.101, 16.792], [9.863, 4.593, 23.412], [1.119, 10.171, 21.59], [4.609, 2.199, 21.407], [4.652, 1.003, 17.665], [2.865, 7.402, 23.353], [2.804, 6.865, 15.304], [8.115, 2.195, 21.405], [5.931, 1.369, 15.214], [1.831, 9.698, 16.008], [6.445, 6.09, 19.647], [6.88, 3.463, 16.125], [4.664, 10.347, 19.228], [10.119, 7.835, 15.569], [4.604, 7.447, 21.39], [2.079, 0.733, 14.715], [1.118, 8.694, 22.975], [6.369, 9.84, 23.402], [2.867, 0.79, 21.888], [8.117, 10.167, 21.584], [9.29, 8.926, 18.522], [7.792, 6.624, 17.228], [4.615, 10.172, 21.59], [10.54, 9.302, 16.982], [1.116, 3.448, 22.994], [3.184, 8.289, 16.71], [9.868, 7.397, 23.342], [1.139, 1.643, 19.368], [9.866, 6.028, 21.874], [2.866, 6.034, 21.879], [4.745, 5.904, 18.67], [6.866, 5.93, 14.962], [6.37, 4.594, 23.413], [7.668, 10.428, 13.625], [1.378, 7.617, 17.665], [6.365, 7.4, 23.34], [1.118, 2.199, 21.407], [8.116, 3.446, 22.99], [2.836, 0.664, 19.737], [0.753, 1.079, 17.465], [9.865, 9.838, 23.4], [9.821, 6.178, 19.537], [0.927, 2.955, 16.619], [9.868, 0.784, 21.883], [4.025, 8.638, 18.442], [8.115, 7.441, 21.386], [8.829, 8.877, 14.347], [5.165, 6.935, 16.868], [6.484, 4.001, 14.121], [8.232, 2.717, 13.607], [0.947, 9.169, 10.782], [7.736, 1.003, 17.526], [1.806, 4.48, 14.053], [3.78, 7.66, 13.744], [9.864, 0.853, 19.779], [4.409, 3.854, 14.656], [9.744, 5.156, 14.514], [10.332, 3.572, 13.509], [3.842, 5.657, 12.777], [8.472, 7.555, 12.85], [5.752, 10.112, 14.379], [8.072, 1.586, 15.754], [0.608, 2.015, 14.615], [7.555, 1.342, 12.3], [4.164, 9.147, 15.152], [8.492, 4.87, 16.213], [0.879, 6.213, 15.14]]}, "run_times": ["melt and quench of 2 cells with the learned potential PET-MAD, 64 runs (164 atoms): 2,433 to 5,319 s each on 4 vCPUs (AMD EPYC, Intel Xeon).", "r²SCAN relaxation, 126 runs (164 atoms): 102 to 1,076 s each on 16 vCPUs (AMD EPYC, Intel Xeon).", "HSE06 single point, 4 runs (164 atoms): 652 to 1,494 s each on 16 vCPUs (AMD EPYC, Intel Xeon)."]}